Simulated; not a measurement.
{"formula": "TiTa(PO4)3", "space_group": "R3c", "property": "Pockels effect", "method": {"name": "r²SCAN perturbation theory for χ⁽²⁾, the Raman tensors, the Born charges and the vibrations at Γ, in a clamped cell at 0 K and at low optical frequency", "program": "The DFT code, with our own scripts for combining those by Veithen, Gonze and Ghosez's formula", "known_error": "In our tests on ten bulk crystals with gaps over 1.5 eV in r²SCAN, a main entry was typically 16% from the measured one and 0.6 to 1.3 times it, but three or four times off against films of AlN and GaN, and other entries were rougher."}, "notes": ["r is in Voigt's notation, with x along a and z along c. Symmetry gives the entries that aren't listed, and all change sign in the inverted crystal.", "Each largest value is over all polarisations of the light and directions of the field. The field's sense, which isn't given, is the one that makes r positive, and its parts' signs follow that.", "A field E changes the refractive index n by −n³rE/2.", "The values leave out spin–orbit coupling.", "The remaining notes are on the crystal's structure and ground state.", "In a wide-gap oxide of Ti, V, Nb, Ta, Mo or W, the gap in r²SCAN is typically 0 to 15% below the measured edge of absorption, by our tests."], "values": {"largest_r_pm_per_V": 1.2, "largest_n3r_pm_per_V": 6.98, "largest_n3r_over_the_permittivity_along_the_field_pm_per_V": 0.63, "of_the_largest_r": {"light_polarised": "along c", "field": "along c", "electrons_part_pm_per_V": 0.22, "ions_part_pm_per_V": 0.98, "clamped_permittivity_along_the_field": 11.1, "vibrations_that_give_most": [{"frequency_cm-1": 308, "part_pm_per_V": 0.79, "kinetic_energy": "68% on O and 29% on Ti"}, {"frequency_cm-1": 153, "part_pm_per_V": -0.36, "kinetic_energy": "67% on O, 20% on P and 12% on Ta"}, {"frequency_cm-1": 1059, "part_pm_per_V": 0.34, "kinetic_energy": "58% on O and 41% on P"}]}, "r_pm_per_V": {"r33": -1.2, "r22": 0.79, "r13": 0.67, "r51": 0.42}, "electrons_parts_pm_per_V": {"r33": -0.22, "r22": 0.25, "r13": 0.24, "r51": 0.25}, "ions_parts_pm_per_V": {"r33": -0.98, "r22": 0.54, "r13": 0.43, "r51": 0.17}, "refractive_indices_for_light_polarised": {"across c": 1.839, "along c": 1.798}}, "structure": {"cell": {"a": 8.615, "c": 22.071}, "sites": [["Ti", "6a", 0, 0, 0.002], ["Ta", "6a", 0, 0, 0.2195], ["P", "18b", 0.0071, 0.2853, 0.1095], ["O", "18b", 0.0341, 0.1984, 0.054], ["O", "18b", 0.0286, 0.2011, 0.7679], ["O", "18b", 0.1656, 0.4698, 0.8327], ["O", "18b", 0.1692, 0.4693, 0.1195]], "relaxed_in": "r²SCAN", "starting_structure": "a calculated one from the Materials Project"}, "ground_state": {"method": "r²SCAN", "program": "dft", "energy_above_hull_meV_per_atom": 0, "magnetic_order": "none"}, "notes_on_the_results": {"notes": ["The electrons' response keeps r²SCAN's own gap, which is about 3.5 eV on its k-mesh, though a mesh can miss the band edges. The cell is clamped, as above its acoustic resonances, so the part that a piezoelectric strain adds is left out.", "The product n³r is largest for about the same light and field as r.", "The ratio of n³r to the clamped permittivity along the field is largest for about the same light and field as r."]}, "run_times": {"this_property": ["r²SCAN DFPT Raman tensors and χ⁽²⁾ with their ground state (34 atoms, 2×2×2 k-mesh, further k-points of its own for the field's response): 4.7 min on 16 vCPUs (Intel Xeon).", "r²SCAN DFPT Γ-point phonons, permittivity and Born charges with their ground state (34 atoms, 25 k-points, further k-points of its own for the field's response): 2.6 min on 16 vCPUs (Intel Xeon).", "Together these used 1.9 vCPU-hours."]}}